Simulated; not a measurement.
{"formula": "Y3WO6(BO3)", "space_group": "P6_3", "property": "relaxed structure and formation energy", "method": {"name": "r²SCAN", "program": "dft", "known_error": "On oxides and halides in our tests, it missed measured formation enthalpies by 0.07 eV per atom and volumes by 1% on average. Its competing phases and elements may have used one too. Put on one zero, their energies agreed within 0.13 meV per atom in nine of ten, but about one magnetic run in fifty ended in another state."}, "notes": ["A learned potential took the relaxation's first steps, and DFT finished it. No distortion of lower symmetry was looked for, except any that an order of spins or orbitals brings, so the crystal may be unstable against one.", "The values with spin–orbit coupling rest on a further run, with no atom moved. All the others leave it out.", "The hull is built from a list of measured and predicted phases of these elements, in the same method. Most of those were relaxed by a learned potential and then loosely by DFT, which in a few left the potential's cell as it was.", "In our tests the cohesive energies of 22 transition metals missed by 0.4 eV per atom on average, and a compound carries its elements' errors in proportion.", "A label such as O1 counts that element's sites, in the structure's order.", "Our list of phases has no other structure of this formula, so none was compared.", "In a wide-gap oxide of Ti, V, Nb, Ta, Mo or W, the gap in r²SCAN is typically 0 to 15% below the measured edge of absorption, by our tests."], "values": {"formation_energy_eV_per_atom": -3.332, "energy_above_hull_meV_per_atom": 9, "cohesive_energy_eV_per_atom": 7.05, "band_gap_eV": 3.82, "gap_is_direct": false, "least_direct_gap_eV": 3.88, "density_g_per_cm3": 6.06, "volume_Å3_per_atom": 11.84, "magnetic_order": "none", "formation_energy_with_spin_orbit_eV_per_atom": -3.328, "band_gap_with_spin_orbit_eV": 3.79, "least_direct_gap_with_spin_orbit_eV": 3.83, "dimensions_of_bonding": 3, "is_polar": true, "nearest_neighbours_Å": {"B–O": 1.37, "W–O": 1.87, "Y–O": 2.24}, "neighbours": {"Y": "8 O at 2.24 to 2.63 Å [1 more O at 3.33 Å]", "W": "6 O (3 at 1.87 and 3 at 1.97 Å)", "B": "3 O at 1.37 Å", "O1": "1 B at 1.37 Å and 3 Y (1 at 2.30, 1 at 2.42 and 1 at 2.63 Å)", "O2": "1 W at 1.97 Å and 3 Y (1 at 2.35, 1 at 2.43 and 1 at 2.51 Å)", "O3": "1 W at 1.87 Å and 2 Y at 2.24 and 2.28 Å"}, "shortest_distances_of_other_pairs_Å": {"Y–B": 2.89, "Y–W": 3.43, "Y–Y": 3.83}, "lowest_mixture_of_other_formulas": [{"formula": "Y2WO6", "space_group": "P2/c", "share_of_atoms": 0.643, "formation_energy_eV_per_atom": -3.321, "structure_is_from": "the Materials Project"}, {"formula": "YBO3", "space_group": "Cmcm", "share_of_atoms": 0.357, "formation_energy_eV_per_atom": -3.377, "structure_is_from": "the Materials Project"}], "energy_above_that_mixture_meV_per_atom": 9}, "structure": {"cell": {"a": 8.467, "c": 5.341}, "sites": [["Y", "6c", 0.0822, 0.3579, 0], ["W", "2b", "1/3", "2/3", 0.4587], ["B", "2a", 0, 0, 0.3329], ["O", "6c", 0.0556, 0.1819, 0.3424], ["O", "6c", 0.1331, 0.6175, 0.2252], ["O", "6c", 0.1982, 0.733, 0.6668]], "relaxed_in": "r²SCAN", "before_relaxation": {"source": "a guess, made by putting other elements into another crystal's structure, and relaxing or resizing it with learned potentials", "space_group": "P6_3", "cell": {"a": 8.549, "c": 5.312}, "sites": [["Y", "6c", 0.0822, 0.3581, 0], ["W", "2b", "1/3", "2/3", 0.4584], ["B", "2a", 0, 0, 0.3186], ["O", "6c", 0.0572, 0.1814, 0.3314], ["O", "6c", 0.1356, 0.6215, 0.2247], ["O", "6c", 0.1987, 0.7325, 0.6679]]}}, "notes_on_the_results": {"notes": ["Through its 8 O, Y shares edges with 4 Y, 2 W and 1 B, and corners with 6 Y, 1 W and 1 B. Through its 6 O, W shares edges with 6 Y, and corners with 3 Y. Through its 3 O, B shares edges with 3 Y, and corners with 3 Y.", "The formation energy is relative to hcp Y (ferromagnetic in r²SCAN, unlike the real metal; the moments lower that metal by about 40 meV per Y atom), bcc W, α-rhombohedral B and O₂ molecules.", "The relaxed crystal is itself among the listed phases, one built by analogy with a form of Tb₃WBO₉.", "No moments survive from a start with parallel spins.", "The band gap is indirect, from M to Γ. The least direct gap lies at Γ."]}, "run_times": {"relaxation_and_ground_state": ["The learned potential PET-MAD, first guess at the structure, which DFT may not use (28 atoms): 14 s on 4 vCPUs (Intel Xeon).", "r²SCAN single point, 2 runs (28 atoms): 20 s (36 k-points) and 34 s (45 k-points, spin-polarised) on 4 vCPUs (AMD EPYC).", "r²SCAN single point (28 atoms, 175 k-points): 14 s on 16 vCPUs (AMD EPYC).", "r²SCAN relaxation (28 atoms, 45 k-points, 5 steps): 18 s on 16 vCPUs (AMD EPYC).", "r²SCAN single point with band energies, 2 runs (28 atoms, 45 k-points): 13 s (bands at 24 k-points) and 21 s (bands at 53 k-points) on 16 vCPUs (AMD EPYC).", "r²SCAN+SOC single point with band energies (28 atoms, 36 k-points, bands at 10 k-points): 33 s on 16 vCPUs (AMD EPYC).", "Together these used 31 vCPU-minutes."]}}